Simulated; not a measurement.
{"material": "amorphous Si₀.₇Y₀.₃O₁.₈₅ on GaAs", "family": "amorphous insulators on silicon, germanium and other cubic channels", "design": {"channel": "GaAs", "host": "Si", "guest": "Y", "share": 0.3, "nitrogen": 0}, "what": "one periodic stack of amorphous Si₀.₇Y₀.₃O₁.₈₅ and GaAs(001), with two interfaces", "formula": "Ga48Y14As40O99Si33", "method": "A stack is periodic, with two abrupt interfaces on GaAs(001), and has no native oxide, interlayer, hydrogen or fixed charge. Both of the channel's faces end in Ga. The insulator has just enough extra anions to take the electrons of the faces' cut bonds. The insulator was melted and quenched between the faces by the learned potential PET-MAD, with every mass set to 25 u, under restraints that keep the channel whole, its back bonds free of anions, the anions apart and the film unpolarised. Then r²SCAN relaxed it for up to about eight steps at one k-point, with the channel's inner planes held, and lined up the two sides by the potentials at their atoms. The insulator's edges are medians over 6 cells of the glass alone, which PET-MAD quenched and r²SCAN relaxed. They are from PBE0 with 1/ε∞ of exact exchange, in one snapshot of PET-MAD's zero-point and 300 K vibrations. The channel's edges are HSE06's at r²SCAN's lattice, with the valence edge raised as spin–orbit coupling raises r²SCAN's. The code is our DFT code, but for the channel's lattice and spin–orbit shift and the glass's ε∞, which are VASP's.", "check_against_measurements": {"summary": "This method failed its check, against internal photoemission from one group on 12 channels and photoemission from seven groups on silicon. Between channels, a change in the insulator's conduction edge over the channel's valence edge was 0.68 eV off (root mean square), where 0.5 was allowed and predicting no change gives 0.70. A change of insulator was 0.69 eV off for electrons, against 0.64, and 0.87 for holes, against 0.92. Without silica, both were about twice as far off as predicting no change. Against internal photoemission, the conduction edges of insulators other than silica lay 0.5 eV too low on silicon, on average, and 0.5 eV too high on germanium. Barriers for holes were 0.7 eV too high on average, and Al₂O₃'s and HfO₂'s on silicon 0.9 to 2.3 eV too high. Nine of the alloy channels weren't compared, SiGe among them. The channel's gap, which the barrier for electrons subtracts, is unchecked, as are the density, the permittivity and the bonds.", "properties": {}}, "caveats": ["The potential feels no long-range field, and it sets where the ions near the interface end up, and so the interface's dipole. Melting eight pairs again in r²SCAN moved their mean barriers by up to 0.7 eV, and the standard errors leave that out.", "A stack has a gap if r²SCAN gives it over 0.3 eV at its one k-point. The others are averaged in, and the mean is unsound if they are the majority.", "By our own rule, a cell is partly crystallised if its cations' strongest Bragg peak is over half a perfect crystal's. Glassy ones have 0.15 to 0.4 of it, and some lie between.", "The hybrid's gaps of these glasses can miss those of real films by about 2 eV either way. Silica's is 9.9 eV against a measured 8.9 (Afanas'ev and Stesmans, 2000)."], "this_stack": {"electron_barrier_ev": 2.536, "hole_barrier_ev": 4.043, "r2scan_gap_at_one_k_point_ev": 1.575}, "mean_of_all_stacks": {"electron_barrier_ev": 2.963, "hole_barrier_ev": 3.616, "percent_with_a_gap": 100.0}, "partly_crystallised": false, "strongest_bragg_peak_of_the_cations": 0.186, "mean_atom_of_the_channel_faces": {"bonds_to_insulator_anions": 2.0, "bonds_to_insulator_cations": 0.062, "bonds_along_the_face": 0.0, "share_with_under_four_bonds": 0.0}, "largest_force_left_ev_angstrom": 0.142, "quench_ps": 13.8, "structure_from_learned_potential": {"lattice_angstrom": [[11.336, 0.0, 0.0], [0.0, 11.336, 0.0], [0.0, 0.0, 33.417]], "sites_fractional": [["Ga", 0.9972, 0.9989, 0.4219], ["Ga", 0.197, 0.2166, 0.4255], ["Ga", 0.9423, 0.4591, 0.4175], ["Ga", 0.2892, 0.7844, 0.4286], ["Ga", 0.5053, 0.0723, 0.4367], ["Ga", 0.7454, 0.2462, 0.4235], ["Ga", 0.491, 0.5036, 0.4232], ["Ga", 0.7646, 0.8347, 0.431], ["As", 0.1134, 0.3728, 0.384], ["As", 0.3659, 0.1356, 0.3845], ["As", 0.1318, 0.8703, 0.3848], ["As", 0.3693, 0.6302, 0.3827], ["As", 0.6246, 0.3821, 0.3818], ["As", 0.8746, 0.1255, 0.3799], ["As", 0.6138, 0.9035, 0.3854], ["As", 0.8591, 0.639, 0.3883], ["Ga", 0.9972, 0.2477, 0.3383], ["Ga", 0.2523, 0.9985, 0.3409], ["Ga", 0.9993, 0.7432, 0.3427], ["Ga", 0.2468, 0.4995, 0.3403], ["Ga", 0.4989, 0.2546, 0.3406], ["Ga", 0.7489, 0.9997, 0.3394], ["Ga", 0.5075, 0.7556, 0.3419], ["Ga", 0.7511, 0.5068, 0.3407], ["As", 0.125, 0.125, 0.2968], ["As", 0.375, 0.375, 0.2968], ["As", 0.125, 0.625, 0.2968], ["As", 0.375, 0.875, 0.2968], ["As", 0.625, 0.125, 0.2968], ["As", 0.875, 0.375, 0.2968], ["As", 0.625, 0.625, 0.2968], ["As", 0.875, 0.875, 0.2968], ["Ga", 0.0, 0.0, 0.2544], ["Ga", 0.25, 0.25, 0.2544], ["Ga", 0.0, 0.5, 0.2544], ["Ga", 0.25, 0.75, 0.2544], ["Ga", 0.5, 0.0, 0.2544], ["Ga", 0.75, 0.25, 0.2544], ["Ga", 0.5, 0.5, 0.2544], ["Ga", 0.75, 0.75, 0.2544], ["As", 0.125, 0.375, 0.212], ["As", 0.375, 0.125, 0.212], ["As", 0.125, 0.875, 0.212], ["As", 0.375, 0.625, 0.212], ["As", 0.625, 0.375, 0.212], ["As", 0.875, 0.125, 0.212], ["As", 0.625, 0.875, 0.212], ["As", 0.875, 0.625, 0.212], ["Ga", 0.0, 0.25, 0.1696], ["Ga", 0.25, 0.0, 0.1696], ["Ga", 0.0, 0.75, 0.1696], ["Ga", 0.25, 0.5, 0.1696], ["Ga", 0.5, 0.25, 0.1696], ["Ga", 0.75, 0.0, 0.1696], ["Ga", 0.5, 0.75, 0.1696], ["Ga", 0.75, 0.5, 0.1696], ["As", 0.125, 0.125, 0.1272], ["As", 0.375, 0.375, 0.1272], ["As", 0.125, 0.625, 0.1272], ["As", 0.375, 0.875, 0.1272], ["As", 0.625, 0.125, 0.1272], ["As", 0.875, 0.375, 0.1272], ["As", 0.625, 0.625, 0.1272], ["As", 0.875, 0.875, 0.1272], ["Ga", 0.0067, 0.9932, 0.087], ["Ga", 0.256, 0.2498, 0.0845], ["Ga", 0.0081, 0.4954, 0.0875], ["Ga", 0.2521, 0.7451, 0.0812], ["Ga", 0.4966, 0.0077, 0.086], ["Ga", 0.7509, 0.247, 0.0848], ["Ga", 0.4956, 0.5056, 0.0835], ["Ga", 0.7464, 0.7526, 0.0865], ["As", 0.1405, 0.3864, 0.0431], ["As", 0.3869, 0.1358, 0.0405], ["As", 0.119, 0.8729, 0.0393], ["As", 0.3887, 0.6379, 0.0355], ["As", 0.6199, 0.3718, 0.0447], ["As", 0.8848, 0.1156, 0.0459], ["As", 0.6217, 0.8845, 0.0456], ["As", 0.8828, 0.6256, 0.0509], ["Ga", 0.0317, 0.2316, 0.0123], ["Ga", 0.2646, 0.9975, 0.005], ["Ga", 0.9702, 0.7542, 0.0018], ["Ga", 0.2795, 0.4924, 0.9963], ["Ga", 0.5004, 0.2752, 0.9933], ["Ga", 0.7649, 0.9826, 0.0037], ["Ga", 0.4913, 0.8105, 0.9927], ["Ga", 0.756, 0.5008, 0.0132], ["O", 0.1709, 0.7855, 0.8364], ["Si", 0.3956, 0.6249, 0.6918], ["Si", 0.4945, 0.7033, 0.7782], ["O", 0.7943, 0.2792, 0.9167], ["Si", 0.4135, 0.9543, 0.5752], ["Si", 0.1118, 0.1751, 0.9383], ["Si", 0.9759, 0.486, 0.7586], ["O", 0.3526, 0.9577, 0.6857], ["O", 0.0158, 0.6737, 0.9562], ["O", 0.5643, 0.037, 0.6937], ["O", 0.2104, 0.2382, 0.9118], ["O", 0.684, 0.0802, 0.8938], ["Y", 0.9741, 0.1971, 0.6673], ["O", 0.9082, 0.097, 0.6059], ["O", 0.9205, 0.2781, 0.5581], ["O", 0.8778, 0.6899, 0.5021], ["Si", 0.3883, 0.2779, 0.4853], ["O", 0.4382, 0.6674, 0.7361], ["Y", 0.1994, 0.6967, 0.9042], ["O", 0.0772, 0.2353, 0.6175], ["O", 0.7532, 0.559, 0.6597], ["Y", 0.7302, 0.9351, 0.8567], ["Si", 0.4492, 0.9777, 0.7927], ["Si", 0.3591, 0.4438, 0.559], ["O", 0.0379, 0.7712, 0.6945], ["O", 0.0417, 0.0666, 0.9185], ["Si", 0.984, 0.6071, 0.5167], ["Si", 0.6981, 0.6357, 0.8304], ["Si", 0.8598, 0.4837, 0.6751], ["Y", 0.2627, 0.3534, 0.7309], ["O", 0.6249, 0.6496, 0.7875], ["O", 0.2997, 0.7312, 0.6755], ["O", 0.9904, 0.5043, 0.6577], ["O", 0.3779, 0.4013, 0.7768], ["O", 0.3692, 0.6085, 0.892], ["O", 0.3259, 0.9357, 0.538], ["Si", 0.6966, 0.0676, 0.7083], ["O", 0.3616, 0.8943, 0.9799], ["O", 0.4138, 0.332, 0.5309], ["O", 0.8747, 0.4788, 0.7242], ["O", 0.7727, 0.1084, 0.6686], ["O", 0.3993, 0.2347, 0.8342], ["Si", 0.8791, 0.0001, 0.7649], ["Y", 0.2155, 0.2019, 0.8428], ["O", 0.9183, 0.4751, 0.9178], ["O", 0.4249, 0.0852, 0.5935], ["O", 0.5215, 0.6023, 0.4664], ["O", 0.3853, 0.3776, 0.9751], ["O", 0.3821, 0.1953, 0.6902], ["Si", 0.0356, 0.2387, 0.7608], ["O", 0.6448, 0.1439, 0.4488], ["O", 0.2647, 0.5151, 0.5309], ["O", 0.9587, 0.8952, 0.7783], ["Y", 0.1246, 0.6004, 0.6848], ["Y", 0.4293, 0.251, 0.6249], ["Si", 0.4615, 0.5988, 0.8556], ["O", 0.8202, 0.3408, 0.6607], ["O", 0.4603, 0.3724, 0.4589], ["O", 0.6946, 0.9868, 0.6059], ["O", 0.2771, 0.7025, 0.482], ["O", 0.4208, 0.1369, 0.4839], ["O", 0.7797, 0.7537, 0.8354], ["O", 0.2674, 0.8734, 0.8974], ["Si", 0.7504, 0.7391, 0.5168], ["Si", 0.6728, 0.1344, 0.7936], ["Si", 0.3828, 0.3725, 0.8233], ["O", 0.5912, 0.6533, 0.8645], ["Y", 0.3301, 0.4118, 0.9108], ["O", 0.0102, 0.0143, 0.6867], ["O", 0.6726, 0.1605, 0.7454], ["O", 0.8554, 0.3532, 0.4435], ["O", 0.6898, 0.6175, 0.9835], ["Si", 0.8405, 0.3932, 0.5491], ["O", 0.7674, 0.842, 0.5503], ["O", 0.41, 0.6585, 0.815], ["O", 0.8073, 0.6892, 0.9209], ["O", 0.4018, 0.8855, 0.4515], ["O", 0.7414, 0.3794, 0.5164], ["O", 0.0144, 0.6566, 0.8808], ["O", 0.0753, 0.5587, 0.4806], ["Y", 0.2221, 0.0702, 0.5061], ["O", 0.1086, 0.4935, 0.7395], ["O", 0.8483, 0.3886, 0.988], ["O", 0.5664, 0.0467, 0.8108], ["O", 0.2564, 0.3974, 0.8484], ["O", 0.5815, 0.3711, 0.6364], ["O", 0.0081, 0.2746, 0.9534], ["O", 0.171, 0.8943, 0.6442], ["Si", 0.7264, 0.7331, 0.9589], ["O", 0.4077, 0.0527, 0.7539], ["Si", 0.2349, 0.9037, 0.852], ["O", 0.476, 0.5255, 0.564], ["O", 0.9319, 0.5019, 0.5431], ["O", 0.705, 0.2133, 0.6042], ["Si", 0.0074, 0.0537, 0.8708], ["O", 0.343, 0.966, 0.8255], ["O", 0.5733, 0.2366, 0.9457], ["O", 0.7638, 0.431, 0.5904], ["O", 0.6802, 0.7968, 0.4787], ["O", 0.7002, 0.2481, 0.8189], ["O", 0.7632, 0.5125, 0.8381], ["O", 0.1635, 0.2297, 0.7812], ["Si", 0.1909, 0.6148, 0.5065], ["O", 0.9467, 0.1274, 0.759], ["Y", 0.4781, 0.7743, 0.4959], ["O", 0.6634, 0.6408, 0.5357], ["O", 0.7856, 0.9721, 0.7284], ["Y", 0.5831, 0.4736, 0.5104], ["O", 0.7481, 0.1013, 0.9687], ["O", 0.6426, 0.7695, 0.6148], ["O", 0.1379, 0.0159, 0.8505], ["O", 0.0905, 0.1144, 0.5485], ["Y", 0.6171, 0.5877, 0.6146], ["O", 0.073, 0.2726, 0.7155], ["O", 0.9868, 0.1866, 0.854], ["O", 0.6066, 0.8067, 0.9513], ["Si", 0.4258, 0.0657, 0.7054], ["O", 0.9594, 0.5873, 0.7904], ["O", 0.5389, 0.8942, 0.5565], ["O", 0.494, 0.6086, 0.6605], ["O", 0.3189, 0.3832, 0.5997], ["O", 0.8962, 0.9046, 0.4493], ["O", 0.0957, 0.677, 0.5381], ["O", 0.2212, 0.5292, 0.9462], ["Si", 0.0656, 0.8939, 0.6761], ["Si", 0.8872, 0.3571, 0.9438], ["Si", 0.6925, 0.1689, 0.9307], ["Si", 0.9355, 0.6225, 0.9187], ["Y", 0.8413, 0.3434, 0.842], ["O", 0.4748, 0.4537, 0.8508], ["O", 0.2462, 0.2677, 0.4777], ["Y", 0.9794, 0.7505, 0.8204], ["O", 0.9168, 0.9466, 0.866], ["O", 0.7824, 0.0367, 0.8015], ["O", 0.1514, 0.132, 0.9833], ["O", 0.9624, 0.3518, 0.7825], ["O", 0.1169, 0.0867, 0.4494], ["O", 0.823, 0.8286, 0.9827], ["O", 0.3813, 0.8628, 0.6126], ["Si", 0.0091, 0.1838, 0.5791], ["Si", 0.3096, 0.861, 0.6534], ["Si", 0.6627, 0.8663, 0.5825], ["O", 0.3028, 0.5143, 0.6954], ["Si", 0.7156, 0.3427, 0.6253], ["Si", 0.7701, 0.0953, 0.6184], ["O", 0.4989, 0.8479, 0.7816]]}, "structure_after_r2scan": {"lattice_angstrom": [[11.336, 0.0, 0.0], [0.0, 11.336, 0.0], [0.0, 0.0, 33.417]], "sites_fractional": [["Ga", 0.9938, 0.9905, 0.4191], ["Ga", 0.1985, 0.2067, 0.4222], ["Ga", 0.9653, 0.468, 0.4212], ["Ga", 0.275, 0.7599, 0.4237], ["Ga", 0.5238, 0.0743, 0.4302], ["Ga", 0.7592, 0.2562, 0.4235], ["Ga", 0.4872, 0.4927, 0.4196], ["Ga", 0.7699, 0.8112, 0.4286], ["As", 0.1184, 0.3702, 0.3828], ["As", 0.3687, 0.1317, 0.382], ["As", 0.1296, 0.8652, 0.382], ["As", 0.3688, 0.6202, 0.3788], ["As", 0.6299, 0.381, 0.3807], ["As", 0.8764, 0.1258, 0.3796], ["As", 0.6168, 0.8976, 0.3865], ["As", 0.8661, 0.6349, 0.3876], ["Ga", 0.9976, 0.248, 0.3381], ["Ga", 0.2519, 0.9964, 0.3401], ["Ga", 0.9978, 0.7435, 0.3411], ["Ga", 0.2451, 0.4945, 0.3384], ["Ga", 0.5003, 0.2549, 0.3399], ["Ga", 0.7484, 0.0002, 0.3399], ["Ga", 0.5054, 0.7554, 0.3417], ["Ga", 0.7531, 0.5074, 0.3402], ["As", 0.125, 0.125, 0.2968], ["As", 0.375, 0.375, 0.2968], ["As", 0.125, 0.625, 0.2968], ["As", 0.375, 0.875, 0.2968], ["As", 0.625, 0.125, 0.2968], ["As", 0.875, 0.375, 0.2968], ["As", 0.625, 0.625, 0.2968], ["As", 0.875, 0.875, 0.2968], ["Ga", 0.0, 0.0, 0.2544], ["Ga", 0.25, 0.25, 0.2544], ["Ga", 0.0, 0.5, 0.2544], ["Ga", 0.25, 0.75, 0.2544], ["Ga", 0.5, 0.0, 0.2544], ["Ga", 0.75, 0.25, 0.2544], ["Ga", 0.5, 0.5, 0.2544], ["Ga", 0.75, 0.75, 0.2544], ["As", 0.125, 0.375, 0.212], ["As", 0.375, 0.125, 0.212], ["As", 0.125, 0.875, 0.212], ["As", 0.375, 0.625, 0.212], ["As", 0.625, 0.375, 0.212], ["As", 0.875, 0.125, 0.212], ["As", 0.625, 0.875, 0.212], ["As", 0.875, 0.625, 0.212], ["Ga", 0.0, 0.25, 0.1696], ["Ga", 0.25, 0.0, 0.1696], ["Ga", 0.0, 0.75, 0.1696], ["Ga", 0.25, 0.5, 0.1696], ["Ga", 0.5, 0.25, 0.1696], ["Ga", 0.75, 0.0, 0.1696], ["Ga", 0.5, 0.75, 0.1696], ["Ga", 0.75, 0.5, 0.1696], ["As", 0.125, 0.125, 0.1272], ["As", 0.375, 0.375, 0.1272], ["As", 0.125, 0.625, 0.1272], ["As", 0.375, 0.875, 0.1272], ["As", 0.625, 0.125, 0.1272], ["As", 0.875, 0.375, 0.1272], ["As", 0.625, 0.625, 0.1272], ["As", 0.875, 0.875, 0.1272], ["Ga", 0.0041, 0.9945, 0.0859], ["Ga", 0.2542, 0.25, 0.0842], ["Ga", 0.0077, 0.4953, 0.0867], ["Ga", 0.2507, 0.7448, 0.0808], ["Ga", 0.496, 0.0073, 0.085], ["Ga", 0.7482, 0.2486, 0.0846], ["Ga", 0.4933, 0.5064, 0.0833], ["Ga", 0.7463, 0.7522, 0.0859], ["As", 0.1372, 0.383, 0.041], ["As", 0.3811, 0.1332, 0.0389], ["As", 0.1134, 0.8685, 0.0377], ["As", 0.3856, 0.6359, 0.0336], ["As", 0.6115, 0.3684, 0.0438], ["As", 0.8779, 0.1152, 0.0442], ["As", 0.6188, 0.8816, 0.0436], ["As", 0.8786, 0.621, 0.0489], ["Ga", 0.0273, 0.2271, 0.0108], ["Ga", 0.2605, 0.9907, 0.0036], ["Ga", 0.9647, 0.7482, 0.9993], ["Ga", 0.2774, 0.4866, 0.9941], ["Ga", 0.4932, 0.2702, 0.9912], ["Ga", 0.7624, 0.9792, 0.0014], ["Ga", 0.4863, 0.8089, 0.9904], ["Ga", 0.7473, 0.4968, 0.0122], ["O", 0.1485, 0.7719, 0.8308], ["Si", 0.382, 0.5973, 0.6863], ["Si", 0.4779, 0.6838, 0.7723], ["O", 0.7833, 0.2725, 0.9132], ["Si", 0.3989, 0.9313, 0.5695], ["Si", 0.095, 0.1679, 0.9357], ["Si", 0.9561, 0.4649, 0.7532], ["O", 0.3376, 0.9307, 0.6792], ["O", 0.0061, 0.6715, 0.9518], ["O", 0.5475, 0.0119, 0.6887], ["O", 0.1927, 0.2298, 0.9082], ["O", 0.6722, 0.0781, 0.8881], ["Y", 0.9597, 0.1709, 0.6636], ["O", 0.892, 0.0681, 0.602], ["O", 0.9028, 0.2443, 0.5522], ["O", 0.873, 0.6687, 0.5005], ["Si", 0.3914, 0.2571, 0.4803], ["O", 0.4284, 0.6447, 0.7293], ["Y", 0.1809, 0.6862, 0.9025], ["O", 0.059, 0.2084, 0.6128], ["O", 0.7457, 0.5341, 0.6504], ["Y", 0.7151, 0.9175, 0.8584], ["Si", 0.4264, 0.9572, 0.7874], ["Si", 0.3511, 0.4171, 0.5528], ["O", 0.0247, 0.7449, 0.692], ["O", 0.0258, 0.0607, 0.9147], ["Si", 0.972, 0.5763, 0.5135], ["Si", 0.6791, 0.6208, 0.826], ["Si", 0.8497, 0.459, 0.6677], ["Y", 0.2428, 0.3303, 0.728], ["O", 0.6092, 0.6343, 0.7824], ["O", 0.2876, 0.7033, 0.6686], ["O", 0.9812, 0.4797, 0.651], ["O", 0.3585, 0.3822, 0.7726], ["O", 0.3456, 0.5946, 0.885], ["O", 0.3174, 0.9154, 0.5305], ["Si", 0.6782, 0.043, 0.7051], ["O", 0.3578, 0.8928, 0.9762], ["O", 0.4177, 0.3096, 0.5259], ["O", 0.8607, 0.4565, 0.7168], ["O", 0.7568, 0.0861, 0.6658], ["O", 0.3805, 0.2159, 0.8288], ["Si", 0.8562, 0.9797, 0.763], ["Y", 0.1986, 0.1863, 0.8404], ["O", 0.9025, 0.4713, 0.917], ["O", 0.4084, 0.0619, 0.5878], ["O", 0.5141, 0.586, 0.464], ["O", 0.3803, 0.372, 0.9704], ["O", 0.3648, 0.1679, 0.6837], ["Si", 0.013, 0.2173, 0.7579], ["O", 0.6537, 0.1534, 0.445], ["O", 0.255, 0.4787, 0.5226], ["O", 0.9399, 0.8774, 0.7757], ["Y", 0.1108, 0.5756, 0.6807], ["Y", 0.4163, 0.2254, 0.6204], ["Si", 0.4404, 0.5817, 0.8497], ["O", 0.8098, 0.3167, 0.6531], ["O", 0.4546, 0.3565, 0.4533], ["O", 0.6816, 0.9554, 0.6057], ["O", 0.2599, 0.6711, 0.4753], ["O", 0.4283, 0.1188, 0.477], ["O", 0.7607, 0.7384, 0.8315], ["O", 0.2473, 0.8606, 0.8923], ["Si", 0.7428, 0.7144, 0.5145], ["Si", 0.6499, 0.1131, 0.7899], ["Si", 0.3649, 0.3544, 0.8193], ["O", 0.5692, 0.6381, 0.8588], ["Y", 0.3095, 0.4022, 0.908], ["O", 0.9946, 0.988, 0.6821], ["O", 0.6516, 0.1365, 0.7414], ["O", 0.8723, 0.3583, 0.4424], ["O", 0.6847, 0.6128, 0.9808], ["Si", 0.8255, 0.3597, 0.5419], ["O", 0.7535, 0.8169, 0.5484], ["O", 0.3917, 0.6363, 0.8079], ["O", 0.7955, 0.6883, 0.9175], ["O", 0.389, 0.8536, 0.4453], ["O", 0.7308, 0.3484, 0.5075], ["O", 0.9986, 0.6431, 0.8771], ["O", 0.0575, 0.5306, 0.4744], ["Y", 0.2132, 0.0571, 0.5024], ["O", 0.09, 0.4686, 0.7348], ["O", 0.8302, 0.3789, 0.9857], ["O", 0.541, 0.0279, 0.8056], ["O", 0.2397, 0.3803, 0.8443], ["O", 0.5691, 0.3455, 0.6304], ["O", 0.9947, 0.2697, 0.9504], ["O", 0.1524, 0.8655, 0.64], ["Si", 0.7199, 0.7301, 0.9573], ["O", 0.3848, 0.0296, 0.7478], ["Si", 0.2119, 0.8887, 0.847], ["O", 0.4614, 0.5063, 0.5584], ["O", 0.9193, 0.4676, 0.5373], ["O", 0.6895, 0.1827, 0.6], ["Si", 0.9879, 0.0415, 0.8677], ["O", 0.3194, 0.9477, 0.8195], ["O", 0.5709, 0.2199, 0.946], ["O", 0.7442, 0.3982, 0.5819], ["O", 0.6782, 0.772, 0.4753], ["O", 0.6769, 0.2311, 0.813], ["O", 0.7445, 0.4972, 0.8334], ["O", 0.1402, 0.2102, 0.779], ["Si", 0.1804, 0.5812, 0.5004], ["O", 0.922, 0.1074, 0.7551], ["Y", 0.4678, 0.7594, 0.4901], ["O", 0.6626, 0.6107, 0.533], ["O", 0.7658, 0.948, 0.7258], ["Y", 0.5757, 0.4527, 0.5061], ["O", 0.7577, 0.0811, 0.9604], ["O", 0.6172, 0.7419, 0.6102], ["O", 0.1165, 0.0024, 0.8462], ["O", 0.0753, 0.0851, 0.5442], ["Y", 0.6018, 0.5597, 0.6086], ["O", 0.0546, 0.2467, 0.7123], ["O", 0.962, 0.1708, 0.8489], ["O", 0.6012, 0.8044, 0.9483], ["Si", 0.408, 0.0393, 0.6998], ["O", 0.9385, 0.5709, 0.7831], ["O", 0.5268, 0.8741, 0.5524], ["O", 0.477, 0.5725, 0.6543], ["O", 0.3071, 0.3538, 0.5925], ["O", 0.8951, 0.8939, 0.4462], ["O", 0.0887, 0.6365, 0.5342], ["O", 0.2125, 0.5242, 0.9446], ["Si", 0.0501, 0.8671, 0.673], ["Si", 0.8731, 0.3509, 0.9419], ["Si", 0.6876, 0.1575, 0.9275], ["Si", 0.9212, 0.6169, 0.9161], ["Y", 0.8152, 0.3229, 0.8388], ["O", 0.4574, 0.4369, 0.8459], ["O", 0.248, 0.2482, 0.4752], ["Y", 0.96, 0.7296, 0.8162], ["O", 0.8994, 0.9321, 0.8641], ["O", 0.7584, 0.015, 0.7992], ["O", 0.1385, 0.1263, 0.9802], ["O", 0.9392, 0.3328, 0.7773], ["O", 0.1159, 0.0776, 0.4452], ["O", 0.818, 0.8231, 0.9804], ["O", 0.3585, 0.8385, 0.6053], ["Si", 0.9919, 0.1534, 0.5748], ["Si", 0.2924, 0.8343, 0.6474], ["Si", 0.6462, 0.841, 0.5797], ["O", 0.2869, 0.4891, 0.6913], ["Si", 0.7022, 0.3147, 0.6191], ["Si", 0.7552, 0.0671, 0.6159], ["O", 0.4745, 0.8282, 0.7746]]}, "definitions": "The barrier for holes is the channel's valence edge less the insulator's, and that for electrons is the insulator's conduction edge less the channel's. By our own rule, the glass's valence edge passes over one filled level for every 20 anions, which in oxides usually puts it 0.2 to 0.7 eV under the highest, and with nitrogen can put it further. Its conduction edge passes over up to as many empty levels that are spread over fewer than ten atoms.", "run_times": ["r²SCAN and HSE06 on the channel's crystal in our DFT code (8 atoms): 46 s on 16 vCPUs (Intel Xeon).", "melt, quench and vibrations of the glass with PET-MAD, 6 runs (114 atoms): 1,018 to 1,078 s each on 4 vCPUs (Intel Xeon).", "r²SCAN relaxation of the glass in our DFT code, 6 runs (114 atoms): 362 to 572 s each on 16 vCPUs (AMD EPYC, Intel Xeon).", "levels of the glass in our DFT code, once with HSE06 and twice with dielectric-dependent PBE0, 6 runs (114 atoms): 192 to 746 s each on 16 vCPUs (AMD EPYC, Intel Xeon).", "melt and quench of the insulator on the channel with PET-MAD, 10 runs (234 atoms): 440 to 1,219 s each on 16 vCPUs (AMD EPYC, Intel Xeon).", "r²SCAN relaxation of the stack in our DFT code, 10 runs (234 atoms): 242 to 496 s each on 16 vCPUs (AMD EPYC, Intel Xeon)."]}